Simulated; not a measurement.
{"formula": "K2Ag4S3", "space_group": "C2/m", "property": "point defect", "of": {"defect": "Sr on Ag's site", "site": ["Ag", "4i", 0.4777, 0, 0.8677]}, "method": {"name": "HSE06 supercell at one k-point, with the atoms held where r²SCAN left them after a search in PBEsol, and corrected for its size", "program": "VASP 6.6.1, with our DFT code for the band gap and the permittivities, and pydefect 0.10.1 for the correction"}, "notes": ["Only the nearest neighbours are listed, so longer bonds may be left out.", "A shallow level's depth isn't the hybrid's own, since the model takes its mass and permittivity from the study in r²SCAN.", "The remaining notes are on the crystal's structure and ground state.", "r²SCAN puts Cu's and Ag's filled d levels too high, so such a compound's gap is typically 0.6 to 1.1 eV too narrow, and can close."], "caution": "Some of these results are doubtful; see the notes after them.", "values": {"host_band_gap_eV": 0.88, "stable_charges": [1, 0], "transition_levels": [{"charges": "+1/0", "above_valence_band_eV": 0.86, "below_conduction_band_eV": 0.02, "kind": "shallow donor"}]}, "structure": {"cell": {"a": 17.573, "b": 4.265, "c": 11.586, "beta": 108.25}, "sites": [["K", "4i", 0.1679, 0, 0.3404], ["K", "4i", 0.3134, 0, 0.1587], ["Ag", "4i", 0.092, 0, 0.0111], ["Ag", "4i", 0.0888, 0, 0.5848], ["Ag", "4i", 0.4777, 0, 0.8677], ["Ag", "4i", 0.4868, 0, 0.6223], ["S", "4i", 0.0332, 0, 0.7753], ["S", "4i", 0.3378, 0, 0.886], ["S", "4i", 0.354, 0, 0.4595]], "relaxed_in": "r²SCAN", "starting_structure": "a measured one from the Crystallography Open Database"}, "ground_state": {"method": "r²SCAN", "program": "our DFT code", "energy_above_hull_meV_per_atom": 0, "magnetic_order": "none"}, "notes_on_the_results": {"notes": ["Charges from +1 to −1 were calculated, in a supercell of 54 atoms whose images lie 10.9 Å apart. There, at one mean-value k-point, away from Γ, VASP relaxed twelve defect structures with PBEsol, and then, with r²SCAN, the best at each charge that the defect held. A relaxation stops, often at its first step in the second functional, once it is predicted to gain under 4 meV more in the first or 8 meV in the second, and that gain is counted. One that runs out of steps may have up to 50 meV left. The size correction (after Kumagai and Oba) uses a static permittivity of 8 to 22 by axis, from our DFT code's perturbation theory with r²SCAN. That functional gives this crystal a direct gap of only 0.38 eV, so the permittivity is a rough one, from a coarse k-mesh that avoids the points of high symmetry. Of three sites it is on the one that is lowest at a charge of +1, by 0.07 and 0.23 eV in PBEsol. Its other charges were started only there, and on another site its levels may differ. Of the four sites that Ag has, only three were calculated.", "VASP then ran HSE06 on two of the defect's structures and on the perfect cell, with the atoms held. Those are the states that were stable in r²SCAN or might become so, and the hybrid hasn't tested any other charge. The valence-band top is the perfect cell's highest level, moved by r²SCAN's step from its k-point to the true top, and the gap of 0.9 eV is HSE06's by our DFT code.", "As the Fermi level rises through the gap, the defect's charge goes from +1 to 0. (+1/0) is shallow: no deeper state of its electron was found, and a hydrogen-like model with a calculated band mass of 0.32 free-electron masses binds it by roughly 0.022 eV. No negative state was found to be stable in the gap.", "Counting from the valence-band top, the study from r²SCAN's energies, in the same gap, has (+1/0) shallow, about 0.022 eV from the conduction-band bottom by a hydrogen-like model.", "At a charge of +1, it has 4 S at 2.81 to 3.13 Å and 2 Ag at 3.10 to 3.13 Å, where Ag had 3 S at 2.53 to 2.70 Å and 6 Ag at 2.90 to 3.04 Å (of which 4 Ag are now 3.55 to 3.75 Å away), and lies 0.8 Å off the site, and one Ag atom has moved 1.0 Å away from the defect's site.", "In HSE06 some of the charge is in a band at a charge of 0, so that state is left out.", "At a charge of −1 the extra electrons spread widely from each of the search's usual starting structures that settled in PBEsol, whose conduction band lies too low. So four distorted starting structures were relaxed again at a k-point where that band lies 0.35 eV higher. None gave a settled structure with those electrons localised in the gap. A DX centre isn't ruled out.", "These further numbers aren't settled. A state at a charge of 0 isn't counted, since some of the charge is in a band. If it is counted, then by HSE06's own states, at +1 and 0, (+1/0) lies 0.40 eV inside the conduction band. The energy of so spread an electron depends on the cell. At its one k-point, the perfect crystal's lowest empty level lies 0.42 eV above the conduction-band bottom, and the electron gains up to 0.11 eV by exchange with itself."], "on_the_method": {"known_error": "Twenty donors' levels were 0.13 eV from measured ones on average, but the eight deeper than 0.1 eV were 0.3 off and the worst 1.2."}}, "run_times": {"this_property": ["Our DFT code, r²SCAN single point (18 atoms, 36 k-points): 22 s on 4 vCPUs (Intel Xeon).", "Our DFT code, HSE06 single point, 2 runs (18 atoms, 60 k-points): 3.1 to 3.4 min each on 32 vCPUs (Intel Xeon).", "Our DFT code, r²SCAN single point with band energies (18 atoms, 60 k-points, bands at 4 k-points): 51 s on 4 vCPUs (Intel Xeon).", "Our DFT code, r²SCAN DFPT permittivity and Born charges with their ground state (18 atoms, 25 k-points): 9.2 min on 16 vCPUs (Intel Xeon).", "Our DFT code, r²SCAN DFPT Γ-point phonons with their ground state (18 atoms, 25 k-points): 14 min on 16 vCPUs (AMD EPYC).", "pydefect, finite-size charge corrections, 12 runs: 2 to 4 s each on 4 vCPUs, summing to 32 s.", "Its runs, timed or not, include those on the perfect crystal, and the semilocal search for the defect's structures."]}}